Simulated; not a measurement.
{"formula": "Ba3Ru2IrO9", "space_group": "R-3m", "property": "Bader charges", "method": {"name": "r²SCAN, with Bader's analysis of the density", "program": "our DFT code", "known_error": "In our tests on over 100 crystals, our DFT code's and VASP's mean charges of an element differed by 0.01 e in the median, and by about 0.3 e at most, in perchlorates, where our DFT code's match a calculation with all the electrons."}, "notes": ["Sites are numbered by element in the order of the structure's list, and are given only where an element's atoms differ by 0.05 e or more.", "A Bader charge is not an oxidation state: in a salt it's usually smaller, and in an alloy it also counts how the atoms share the space.", "Our own script averages the atoms' charges, and gives any maximum of the density on a bond between two like atoms of a non-metal or metalloid to those atoms.", "Electrons between the atoms, as in an electride, count as an atom's unless the density has a maximum there.", "The values leave out spin–orbit coupling.", "The remaining notes are on the crystal's structure and ground state.", "Without a U, r²SCAN can turn an insulating oxide or halide with moments into a metal.", "The magnetic orders were compared without spin–orbit coupling, which is strong on Ru, and can change which is lowest.", "r²SCAN can give a metal moments that are too large, or that the real one lacks, and can choose the wrong order."], "caution": "The crystal's structure or ground state is in some doubt; see the notes after the results.", "structure": {"cell": {"a": 5.766, "c": 21.775}, "sites": [["Ba", "3a", 0, 0, 0], ["Ba", "6c", 0, 0, 0.2185], ["Ru", "6c", 0, 0, 0.383], ["Ir", "3b", 0, 0, 0.5], ["O", "9e", 0.5, 0, 0], ["O", "18h", 0.1564, 0.8436, 0.5593]], "relaxed_in": "r²SCAN", "starting_structure": "a calculated one, made by putting other elements into a structure from the Materials Project or the Crystallography Open Database and relaxing it with the learned potential PET-OMat"}, "values": {"mean_charges_e": {"Ba": 1.63, "Ru": 1.79, "Ir": 1.53, "O": -1.11}, "charges_of_unlike_sites_e": {"O1": -1.15, "O2": -1.09}, "mean_basin_volumes_Å3": {"Ba": 22.3, "Ru": 10.2, "Ir": 11.9, "O": 12.2}}, "ground_state": {"method": "r²SCAN", "program": "our DFT code", "energy_above_hull_meV_per_atom": 0, "magnetic_order": "antiferromagnetic"}, "notes_on_the_results": {"notes": ["The remaining notes are on the crystal's structure and ground state.", "The Ru ions lie on a symmetry axis and, by a rough count from the net moment, may have their d level partly filled, and no run started from a Jahn–Teller distortion that alternates from ion to ion. So r²SCAN could have missed a gap that needs such a distortion, or an order of the orbitals or charges."]}, "run_times": {"this_property": ["Our DFT code, r²SCAN single point with Bader charges (30 atoms, 392 k-points, spin-polarised): 84 s on 16 vCPUs (AMD EPYC)."]}}